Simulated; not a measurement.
{"property": "core-level binding energies and their shifts (XPS)", "molecule": "SiMe3(NEt2)", "molecule_name": "(diethylamino)trimethylsilane", "structure_from": "One conformer of a single free molecule, which r²SCAN+rVV10 in our DFT code relaxed from the learned potential OrbMol's. Some such vapours are largely dimers, and some of these compounds may never have been made.", "series": ["Core levels of trimethylsilyl compounds, Me3SiX, as free molecules, changing the group X"], "definition": "A binding energy is the energy that takes one electron out of that atom's core shell, with the other electrons relaxed and the nuclei held, as in the main line of an X-ray photoelectron spectrum (XPS). It counts from the vacuum level. A shift is this line less the other, so that a positive one is a higher binding energy. Its initial-state part is the change in the depth of the shell's Kohn–Sham level without a hole, and its final-state part is the rest, which is negative where the hole is better screened. Satellites, multiplets and vibrations are left out.", "method": "Plane-wave PAW DFT in VASP 6.6.1, in r²SCAN, HSE06, RPBE and PBEsol, all on that one structure, with a cutoff of 450 eV, real-space projectors, Gaussian smearing of 0.05 eV and a cube 17 Å wide, with the Coulomb kernel cut off. The PAW files are Si_GW, C, H and N_GW. Each energy is the difference of two self-consistent total energies, with and without the hole (ΔSCF). The hole is spherical and has no spin, and the rest of the core is frozen. The runs have no spin. The electron leaves the molecule. With a hole the bands' fillings are held, with few or no empty bands, so VASP's warnings of too few bands and of their order are expected. The energy is minimised until a step gains under 3 meV, or for at most 40 steps (twice, if those still gain over 30), in PBEsol from the ground state's orbitals, and then in each other functional from the last one's. That aims at the state which grows out of the ground state, though where the hole pulls an empty level down, electrons can drift into it. Charges are Bader's, from critic2, and count the hole's own. They're only a rough guide to a shift, since a hole makes its atom's basin swell, and the border between two atoms of one element moves easily.", "scale": "The calculation gives only differences, so each functional is made to match one measured line of each element, which no shift depends on: Si 2p3/2 at 107.1 eV in SiH4 gas (our estimate from the 107.3 eV that Ozaki et al., 2016 give for Si 2p, which we take for the doublet's centre); C 1s at 290.84 eV in CH4 gas (as given by Wang and Chong, 2025); N 1s at 405.52 eV in NH3 gas (as given by Jana and Herbert, 2023).", "known_errors": "Our lab check was on free molecules. r²SCAN missed 90 measured shifts between two gases or two atoms of one by 0.14 eV on average, or 7% of their mean size (HSE06 by 0.16 eV, RPBE by 0.21 eV and PBEsol by 0.17 eV), and by 0.8 at most, and had the right sign in 86 of the 86 of 0.2 eV or more. That met our own marks. On the molecules by which we chose the PAW files, r²SCAN's shifts differed on average from those of all-electron PySCF, whose whole core relaxes, by 0.18 eV for Si (7%; 6 molecules; 0.11 eV in the final-state part alone), 0.05 eV for C (1%; 10 molecules; 0.03 eV in the final-state part alone) and 0.04 eV for N (1%; 8 molecules; 0.02 eV in the final-state part alone). A line also depends on its structure: bonds 0.02 Å shorter moved one molecule's Hf 4f by 0.22 eV.", "lines": [{"line": "Si 2p3/2", "atom": "Si1", "which_is": "Si bonded to N and 3 C", "atoms_like_it_with_itself": 1, "bond_lengths_ang": {"N": [1.73], "C": [1.87, 1.87, 1.88]}, "binding_energy_eV": {"r²SCAN": 105.76, "HSE06": 105.78, "RPBE": 105.68, "PBEsol": 105.76}, "shifts": [{"from": "free SiH4's Si bonded to 4 H", "eV": {"r²SCAN": -1.34, "HSE06": -1.32, "RPBE": -1.42, "PBEsol": -1.34}, "initial-state_part_in_r²SCAN_eV": -0.66, "final-state_part_in_r²SCAN_eV": -0.68}], "in_r²SCAN": {"bader_charge_without_and_with_the_hole_e": [2.88, 2.22]}}, {"line": "C 1s", "atom": "C2", "which_is": "C bonded to 3 H and Si", "atoms_like_it_with_itself": 3, "bond_lengths_ang": {"H": [1.09, 1.09, 1.09], "Si": [1.87]}, "binding_energy_eV": {"r²SCAN": 289.56, "HSE06": 289.57, "RPBE": 289.53, "PBEsol": 289.61}, "shifts": [{"from": "free CH4's C bonded to 4 H", "eV": {"r²SCAN": -1.28, "HSE06": -1.27, "RPBE": -1.31, "PBEsol": -1.23}, "initial-state_part_in_r²SCAN_eV": -0.32, "final-state_part_in_r²SCAN_eV": -0.96}], "in_r²SCAN": {"bader_charge_without_and_with_the_hole_e": [-0.74, -1.39], "range_of_the_like_atoms'_initial-state_shifts_from_this_one_eV": [-0.04, 0.1]}}, {"line": "C 1s", "atom": "C3", "which_is": "C bonded to 3 H and C", "atoms_like_it_with_itself": 2, "bond_lengths_ang": {"H": [1.09, 1.09, 1.09], "C": [1.53]}, "binding_energy_eV": {"r²SCAN": 290.21, "HSE06": 290.22, "RPBE": 290.17, "PBEsol": 290.23}, "shifts": [{"from": "free CH4's C bonded to 4 H", "eV": {"r²SCAN": -0.63, "HSE06": -0.62, "RPBE": -0.68, "PBEsol": -0.61}, "initial-state_part_in_r²SCAN_eV": 0.11, "final-state_part_in_r²SCAN_eV": -0.74}], "in_r²SCAN": {"bader_charge_without_and_with_the_hole_e": [0.03, -1.06]}}, {"line": "C 1s", "atom": "C4", "which_is": "C bonded to 2 H, N and C", "atoms_like_it_with_itself": 2, "bond_lengths_ang": {"H": [1.09, 1.1], "N": [1.45], "C": [1.53]}, "binding_energy_eV": {"r²SCAN": 291.1, "HSE06": 291.12, "RPBE": 291.01, "PBEsol": 291.12}, "shifts": [{"from": "free CH4's C bonded to 4 H", "eV": {"r²SCAN": 0.26, "HSE06": 0.28, "RPBE": 0.17, "PBEsol": 0.28}, "initial-state_part_in_r²SCAN_eV": 1.18, "final-state_part_in_r²SCAN_eV": -0.92}], "in_r²SCAN": {"bader_charge_without_and_with_the_hole_e": [0.43, -0.71], "range_of_the_like_atoms'_initial-state_shifts_from_this_one_eV": [0.0, 0.06]}}, {"line": "N 1s", "atom": "N5", "which_is": "N bonded to 2 C and Si", "atoms_like_it_with_itself": 1, "bond_lengths_ang": {"C": [1.45, 1.46], "Si": [1.73]}, "binding_energy_eV": {"r²SCAN": 403.38, "HSE06": 403.44, "RPBE": 403.33, "PBEsol": 403.54}, "shifts": [{"from": "free NH3's N bonded to 3 H", "eV": {"r²SCAN": -2.14, "HSE06": -2.08, "RPBE": -2.19, "PBEsol": -1.97}, "initial-state_part_in_r²SCAN_eV": -0.31, "final-state_part_in_r²SCAN_eV": -1.83}], "in_r²SCAN": {"bader_charge_without_and_with_the_hole_e": [-1.56, -1.33]}}], "agreement_of_the_functionals": {"shifts_whose_sign_they_agree_on": 5, "shifts_whose_sign_they_disagree_on": 0, "their_mean_span": "0.12 eV, or 10% of the shifts' mean size"}, "structure": {"about": "In Å. The atoms with lines are numbered.", "atoms": ["Si1 0.00 0.00 0.00", "C2 1.38 -1.04 -0.72", "C3 2.31 2.62 -1.43", "C4 0.11 2.65 0.92", "N5 0.44 1.67 -0.10", "C -1.56 -0.39 -0.97", "H -1.46 -0.10 -2.02", "H -2.42 0.15 -0.56", "H -1.79 -1.46 -0.94", "H 1.60 -0.77 -1.75", "H 2.30 -0.92 -0.14", "H 1.12 -2.10 -0.71", "C -0.27 -0.44 1.80", "H 0.62 -0.24 2.40", "H -0.50 -1.50 1.89", "H -1.10 0.12 2.24", "C 0.83 2.23 -1.38", "C -1.31 3.19 0.83", "H 2.56 3.07 -2.39", "H 2.55 3.34 -0.65", "H 2.93 1.74 -1.28", "H 0.21 3.11 -1.62", "H 0.63 1.51 -2.17", "H 0.26 2.20 1.91", "H 0.82 3.48 0.86", "H -1.51 3.63 -0.15", "H -2.04 2.39 0.99", "H -1.49 3.97 1.58"]}, "run_times": ["the ground state of a molecule in VASP, in PBEsol and then RPBE and then r²SCAN and then HSE06 (28 atoms): 304 s on 16 vCPUs (Intel Xeon).", "a core hole of a molecule in VASP, in PBEsol and then RPBE and then r²SCAN and then HSE06, 5 runs (28 atoms): 179 to 256 s each on 16 vCPUs (AMD EPYC, Intel Xeon)."]}